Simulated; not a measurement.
{"formula": "LaZrZn4", "space_group": "P6/mmm", "property": "optical response and colour of a metal", "method": {"name": "r²SCAN", "program": "dft", "known_error": "In our tests on 21 metals, its reflectance near 633 nm missed the measured one by 4 percentage points in the median, but by 19 to 28 in copper, TiN and AuAl₂, and in an earlier test by 38 in VN."}, "notes": ["The spectrum is that of independent particles, without local fields or spin–orbit coupling. The free electrons' damping isn't calculated, but taken as 0.1 eV. The transitions between bands are smeared by 0.1 eV, and their lifetimes, which would smooth peaks and dips, are left out.", "A reflectance is a flat surface's at normal incidence, and the colour is that of its mirror reflection in daylight. They and ε are means over polarisations. The film is free-standing and has that mean ε, and the sunlight is AM1.5G. The sphere is far smaller than the wavelength, and a value for a range is a mean over photon energy. The dip is the lowest clear local minimum from 390 to 750 nm, and its place is only rough.", "These are the figures of the magnetic order that is given, and can change much with that order. The plasma energy and colour can be far off if the moments are false. r²SCAN misplaces the f levels of La, so the transitions from or to them are unreliable.", "The lowest plasmon is taken as the first energy at which ε₁ rises through zero with an ε₂ under 2, or under 5 if that zero is sharp. The strongest peak of energy loss can lie far higher. Over 8 eV ε₁ often grazes zero, so the plasmon can be many eV wide, and another zero could have counted. Its energy hasn't been tested against measurement."], "caution": "The crystal's structure or ground state is in some doubt; see the notes after the results.", "structure": {"cell": {"a": 4.352, "c": 7.372}, "sites": [["La", "1a", 0, 0, 0], ["Zr", "1b", 0, 0, 0.5], ["Zn", "4h", "1/3", "2/3", 0.3049]], "relaxed_in": "r²SCAN", "starting_structure": "a calculated one from the Alexandria database"}, "values": {"unscreened_plasma_energy_of_free_electrons_eV": 3.18, "least_unscreened_plasma_energy_over_polarisations_eV": 1.27, "polarisation_of_plasmon_and_onset": "across c", "lowest_plasmon_eV": 13.08, "interband_onset_eV": null, "reflectance_percent": {"450 nm": 50, "550 nm": 52, "633 nm": 50, "650 nm": 50}, "permittivity_at_633_nm": {"ε1": 1.3, "ε2": 17}, "dip_in_reflectance": {"wavelength_nm": 670, "reflectance_percent": 49}, "interband_ε2": {"0.5 eV": 44, "0.75 eV": 27, "1 eV": 22, "1.25 eV": 23, "1.5 eV": 23, "2 eV": 17, "3 eV": 10, "5 eV": 11}, "colour_CIELAB": {"L*": 77, "a*": -1, "b*": 1, "C*": 2}, "sunlight_absorbed_by_an_opaque_piece_percent": 45, "daylight_through_a_10_nm_film_percent": 26, "width_of_hyperbolic_range_eV": 0.0, "absorption_of_a_small_sphere_in_water_um2_per_um3": {"400 to 700 nm": 18, "700 to 1350 nm": 6.8}, "mean_interband_ε2_from_800_to_2500_nm": 26}, "ground_state": {"method": "r²SCAN", "program": "dft", "energy_above_hull_meV_per_atom": 6, "magnetic_order": "antiferromagnetic", "kind_of_order_is_decided_in_this_method": false}, "notes_on_the_results": {"notes": ["The free electrons' plasma energy is 3.18 eV (3.8 across c and 1.3 along c). The plasmon is given for light polarised across c, where the crystal conducts best. That polarisation's ε₁ first rises through zero at 1.58 eV, but with an ε₂ of 12 that is too damped to count as a plasmon. The lowest zero that is sharp, or has little loss, is the plasmon at 13.08 eV.", "Up to 8 eV, the mean ε₂ of the transitions between bands has local peaks of 11 at 5.1 eV and 8.5 at 6.4 eV. For light polarised across c, the ε₂ of the transitions between bands is already over 1 at 0.3 eV, the lowest energy that is looked at, so no onset is given. A clear window, in which it stays under 1 just above the plasmon, is looked for only where the plasmon lies under 5 eV.", "At 633 nm, by axis, ε is 5.9 + 15i across c and −8.0 + 22i along c. Depending on the polarisation, it reflects 44% across c and 63% along c, a contrast of 19 points.", "Between 0.5 and 5 eV, a small sphere of it in water absorbs with its most prominent peak at 3.32 eV, where its cross-section for each volume is 49 μm² per μm³ and ε is −1.2 + 6.2i for the polarisation that absorbs most. The sphere's plasmon needs ε₁ near −3.5 and a small ε₂.", "From 0.3 eV, the lowest energy that is looked at, to 1.58 eV, ε₁ is negative for one polarisation and positive for another, and that is the widest of several such stretches. But to count as hyperbolic it has to be larger in size than ε₂ in both, and no such range is 0.05 eV wide. Within that stretch it comes nearest at 0.84 eV, where ε is −19 + 23i across c and 19 + 24i along c.", "The remaining notes are on the crystal's structure and ground state.", "The magnetic order is undecided, since the lowest states are too close to rank with confidence. DFT often gives a metal weak moments that the real one lacks, so this one's may not be real."]}, "run_times": {"this_property": ["r²SCAN single point with independent-particle optics (12 atoms, 576 k-points, 177 bands, k·p interpolation between the k-points, spin-polarised): 1.7 min on 16 vCPUs (AMD EPYC)."]}}